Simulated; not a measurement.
{"formula": "NiAuBi3", "space_group": "C2/m", "property": "optical response and colour of a metal", "method": {"name": "r²SCAN", "program": "dft", "known_error": "In our tests on 21 metals, its reflectance near 633 nm missed the measured one by 4 percentage points in the median, but by 19 to 28 in copper, TiN and AuAl₂, and in an earlier test by 38 in VN."}, "notes": ["The spectrum is that of independent particles, without local fields or spin–orbit coupling. The free electrons' damping isn't calculated, but taken as 0.1 eV. The transitions between bands are smeared by 0.1 eV, and their lifetimes, which would smooth peaks and dips, are left out.", "A reflectance is a flat surface's at normal incidence, and the colour is that of its mirror reflection in daylight. They and ε are means over polarisations. The film is free-standing and has that mean ε, and the sunlight is AM1.5G. The sphere is far smaller than the wavelength, and a value for a range is a mean over photon energy.", "r²SCAN puts the filled d bands of Au too high, so any transitions from them begin too low, in a true metal by some tenths of an eV.", "The lowest plasmon is taken as the first energy at which ε₁ rises through zero with an ε₂ under 2, or under 5 if that zero is sharp. The strongest peak of energy loss can lie far higher. Over 8 eV ε₁ often grazes zero, so the plasmon can be many eV wide, and another zero could have counted. Its energy hasn't been tested against measurement."], "values": {"unscreened_plasma_energy_of_free_electrons_eV": 4.32, "least_unscreened_plasma_energy_over_polarisations_eV": 3.32, "polarisation_of_plasmon_and_onset": "in the direction in which the crystal conducts best", "lowest_plasmon_eV": 13.6, "interband_onset_eV": null, "reflectance_percent": {"450 nm": 60, "550 nm": 62, "633 nm": 62, "650 nm": 63}, "permittivity_at_633_nm": {"ε1": -4.2, "ε2": 30}, "interband_ε2": {"0.5 eV": 67, "0.75 eV": 52, "1 eV": 42, "1.25 eV": 35, "1.5 eV": 35, "2 eV": 29, "3 eV": 18, "5 eV": 6.6}, "plasmonic_quality_−ε1/ε2_at_633_nm": 0.14, "colour_CIELAB": {"L*": 83, "a*": 0, "b*": 1, "C*": 1}, "sunlight_absorbed_by_an_opaque_piece_percent": 36, "daylight_through_a_10_nm_film_percent": 16, "width_of_hyperbolic_range_eV": 0.0, "absorption_of_a_small_sphere_in_water_um2_per_um3": {"400 to 700 nm": 12, "700 to 1350 nm": 3.8}, "mean_interband_ε2_from_800_to_2500_nm": 44}, "structure": {"cell": {"a": 15.575, "b": 4.083, "c": 7.696, "beta": 92.59}, "sites": [["Ni", "4i", 0.206, 0, 0.0602], ["Au", "4i", 0.4017, 0, 0.4632], ["Bi", "4i", 0.0734, 0, 0.2775], ["Bi", "4i", 0.2448, 0, 0.7158], ["Bi", "4i", 0.3898, 0, 0.0839]], "relaxed_in": "r²SCAN", "starting_structure": "a calculated one from the Alexandria database"}, "ground_state": {"method": "r²SCAN", "program": "dft", "energy_above_hull_meV_per_atom": 30, "magnetic_order": "none"}, "notes_on_the_results": {"notes": ["The free electrons' plasma energy is 4.32 eV (5.3 along b, 4.1 at 28° from c and 3.3 at 30° from a). The plasmon is given for light polarised in the direction in which the crystal conducts best. With the transitions between bands, the lowest plasmon lies at 13.60 eV, where that polarisation's ε₁ rises through zero and ε₂, with the free electrons' part, is 1.0.", "For light polarised in the direction in which the crystal conducts best, the ε₂ of the transitions between bands is already over 1 at 0.3 eV, the lowest energy that is looked at, so no onset is given. A clear window, in which it stays under 1 just above the plasmon, is looked for only where the plasmon lies under 5 eV.", "At 633 nm, depending on the polarisation, the reflectance runs from 61 to 64%, a contrast of 3 points.", "The absorption of a small sphere of it in water has no strong, clear peak between 0.5 and 5 eV, but rises to 76 μm² per μm³ by 5 eV. The sphere's plasmon needs ε₁ near −3.5 and a small ε₂.", "From 0.57 eV to 1.88 eV, ε₁ is negative for one polarisation and positive for another. But to count as hyperbolic it has to be larger in size than ε₂ in both, and no such range is 0.05 eV wide. Within that stretch it comes nearest at 1.16 eV, where ε is −8.2 + 35i along b and 8.9 + 39i at 29° from a.", "The remaining notes are on the crystal's structure and ground state.", "Another structure of this formula, one from Alexandria in space group P2_1/m, lies 9 meV per atom below the crystal."]}, "run_times": {"this_property": ["r²SCAN single point with independent-particle optics (10 atoms, 270 k-points, 163 bands, k·p interpolation between the k-points): 52 s on 16 vCPUs (AMD EPYC)."]}}